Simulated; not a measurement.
{"formula": "IrAs3", "space_group": "Im-3", "property": "vacancy", "of": {"defect": "Ir vacancy", "charge": 0}, "method": {"name": "r²SCAN supercell, relaxed in a fixed cell", "program": "dft", "known_error": "In 25 pure metals the vacancy's energy was 0.3 eV from the measured one on average and up to 1.1 eV off, and five vacancies other than O's in compounds with a gap were 0.2 to 1.1 eV too low; no alloy or metallic compound was checked, and of magnetic compounds only two oxides, whose O vacancies were 0.3 and 0.9 eV too high."}, "notes": ["Only the neutral defect was calculated, though in a crystal with a gap a charged one may cost less.", "The values leave out spin–orbit coupling."], "caution": "The crystal's structure or ground state is in some doubt; see the notes after the results.", "values": {"formation_energy_with_its_atom_put_in_its_element_eV": null, "element_as": null, "change_of_net_moment_muB": null}, "structure": {"cell": {"a": 8.514}, "sites": [["Ir", "8c", 0.25, 0.25, 0.25], ["As", "24g", 0, 0.1451, 0.3479]], "relaxed_in": "r²SCAN", "starting_structure": "a measured one from the Crystallography Open Database"}, "ground_state": {"method": "r²SCAN", "program": "dft", "energy_above_hull_meV_per_atom": 0, "magnetic_order": "none"}, "notes_on_the_results": {"notes": ["Its energy isn't settled. The electrons or holes that it frees crowd the bands of so small a supercell, which can make its energy far too high. In a supercell of 64 atoms that repeats every 12.0 Å, the calculation gave 3.45 eV for the vacancy, against fcc Ir (space group Fm-3m). That is after 1.52 eV was taken off, by an estimate, for electrons or holes that crowd the bands. A lone vacancy's energy in this crystal may be very different, so nothing here counts as a value. A learned potential (PET-OMat) gave DFT its first guess. Six further starting structures for DFT had a new bond or two between the vacancy's anions, or one anion moved into the empty site. Those gave no clearly lower form.", "The remaining notes are on the crystal's structure and ground state.", "In r²SCAN, a gap as narrow as this crystal's is often half the real one, or less."]}, "run_times": {"this_property": ["The learned potential PET-OMat, relaxations of a supercell with a vacancy (63 atoms, 1 defect position): 59 s on 16 vCPUs (AMD EPYC).", "r²SCAN relaxation in a fixed cell, 8 runs (2×2×2 k-mesh): from 21 s (64 atoms, 4 steps) to 88 s (63 atoms, 7 steps) on 16 vCPUs (AMD EPYC), summing to 7.7 min.", "r²SCAN single point, 16 runs (63 atoms): from 18 s (2×2×2 k-mesh) to 2.6 min (2×2×2 k-mesh, spin-polarised) on 16 vCPUs (AMD EPYC), summing to 19 min.", "r²SCAN single point (16 atoms, 108 k-points): 11 s on 4 vCPUs (AMD EPYC).", "Together these used 7.3 vCPU-hours.", "Its runs, timed or not, include those on the perfect crystal, but not any shared ones behind its element's energy."]}}